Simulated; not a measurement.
{"formula": "Ca2Pt3Sn5", "space_group": "Cmc2_1", "property": "orbital make-up of the electronic states", "method": {"name": "r²SCAN, with Löwdin's projections of the states", "program": "our DFT code", "known_error": "In our tests on 61 crystals, our DFT code and VASP agreed within 0.05 eV on a centre and 1 point on a share nine times in ten, but another choice of orbitals often changes a share by 10 to 60% of itself, and typically moves a centre by 0.1 eV, or by 0.3 for an early metal's d and 0.7 for a metal's p."}, "notes": ["Our DFT code projects the states on free atoms' orbitals, made orthogonal by Löwdin's method, and our own script averages over energy, so counts and shares are approximate.", "A shell's centre is the mean energy of the middle 80% of its filled states, over all its element's atoms, and its marks are the means around their 10% and 90% points. Its count includes its share of the bonds, so a formally empty shell has one too.", "Energies are from the Fermi level, and states are counted down to −12 eV, or −17 for Sn 5s and Sn 5p. A shell may have gaps between its marks, so its centre is a mean and needn't be a level. Weight in a distant band can pull a mark far out, and the centre too.", "Densities of states are of both spins, and are converged to about 5%, except beside narrow peaks and in dips. Those at the Fermi level are averaged over about 0.1 eV, so beside a steep edge they take in its tail.", "The rest of the states lies in shells that aren't named, such as most elements' outer s, or in no orbital, as between the atoms. Most metals' empty p shells aren't projected on, so their neighbours' counts and shares take in part of that weight.", "The empty d shell of Ca is projected on for the shares, and not for the counts.", "The d shell of Ca is wide enough to take in part of the neighbours' states, so its weight at the Fermi level can be too high.", "These states are calculated without spin–orbit coupling, which would split Pt 5d and Sn 5p."], "values": {"filled_shells": {"Pt 5d": {"electrons_per_atom": 9.1, "centre_eV": -3.68, "lower_mark_eV": -5.2, "upper_mark_eV": -2.1}, "Sn 5s": {"electrons_per_atom": 1.5, "centre_eV": -7.55, "lower_mark_eV": -10.1, "upper_mark_eV": -2.1}, "Sn 5p": {"electrons_per_atom": 2.8, "centre_eV": -3.34, "lower_mark_eV": -7.1, "upper_mark_eV": -0.7}}, "states_at_the_fermi_level_per_eV_per_atom": 0.25, "mean_states_per_eV_per_atom_in_ranges_from_the_fermi_level": {"−1.5 to 0 eV": 0.45, "−0.3 to 0 eV": 0.28, "0 to 0.3 eV": 0.24, "0 to 1.5 eV": 0.29}, "shares_at_the_fermi_level_percent": {"Sn 5p": 49, "Pt 5d": 17, "Ca 3d": 16, "Sn 5s": 9, "the rest": 9}, "states_at_the_fermi_level_per_eV_per_atom_of_its_element": {"Ca 3d": 0.19, "Pt 5d": 0.14, "Sn 5s": 0.045, "Sn 5p": 0.24}}, "structure": {"cell": {"a": 4.476, "b": 26.615, "c": 7.395}, "sites": [["Ca", "4a", 0, 0.0232, 0], ["Ca", "4a", 0, 0.3273, 0.0295], ["Pt", "4a", 0, 0.1067, 0.744], ["Pt", "4a", 0, 0.2778, 0.5325], ["Pt", "4a", 0, 0.4492, 0.7842], ["Sn", "4a", 0, 0.0972, 0.3771], ["Sn", "4a", 0, 0.2053, 0.8197], ["Sn", "4a", 0, 0.2087, 0.2454], ["Sn", "4a", 0, 0.3816, 0.4919], ["Sn", "4a", 0, 0.4526, 0.1625]], "relaxed_in": "r²SCAN", "starting_structure": "a calculated one from the Alexandria database"}, "ground_state": {"method": "r²SCAN", "program": "our DFT code", "energy_above_hull_meV_per_atom": 0, "magnetic_order": "none"}, "notes_on_the_results": {"notes": ["Within 1.5 eV of the Fermi level the density of states, per eV and atom and averaged over about 0.1 eV, is highest (0.55) at −1.30 eV. Within 1.5 eV of the Fermi level it is lowest (0.18) at +0.55 eV."]}, "run_times": {"this_property": ["Our DFT code, r²SCAN single point with density of states, 2 runs (20 atoms, 320 k-points, 2,025-point k-mesh for the density of states): 7.3 to 10 min each on 16 vCPUs (Intel Xeon).", "Of these, the runs added for the analysis of the shells (methods run: r²SCAN) used 2.8 vCPU-hours.", "Of these, the runs added for the analysis of the Fermi level (methods run: r²SCAN) used 1.9 vCPU-hours.", "A calculation may also rest on runs that weren't added for it."]}}